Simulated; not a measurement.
{"formula": "Y4Mg5In", "space_group": "C2/m", "property": "magnetic ground state among collinear orders", "method": {"name": "r²SCAN", "program": "dft", "known_error": "On metals with no moment on V to Ni or in an f shell in our tests, it told rightly whether a magnet has a net moment or is an antiferromagnet in 4 of 7, gave moments to 7 of 18 that have no magnetic order, and made weak magnets' moments several times too large. Its competing phases and elements may have used any of our builds. Put on one zero, their energies agreed within 0.13 meV per atom in nine of ten, but about one magnetic run in fifty ended in another state."}, "notes": ["The moments are spins alone, and a site's is that within a sphere whose radius is about 0.4 of its atom's shortest bond.", "A label such as Y1 counts that element's sites, in the structure's order.", "The polarisation is averaged over about 0.1 eV."], "caution": "Some of these results are doubtful; see the notes after them.", "values": {"magnetic_order": "ferromagnetic", "kind_of_order_is_decided_in_this_method": false, "net_moment_μB_per_formula_unit": 0.24, "magnetisation_T": 0.01, "site_moments_μB": {"Y1": 0.06}, "spin_polarisation_at_fermi_level_percent": 11, "list_of_orders": [{"order": "parallel spins", "energy_meV_per_magnetic_atom": 0}, {"order": "no moments", "energy_meV_per_magnetic_atom": 2.1}]}, "structure": {"cell": {"a": 15.732, "b": 5.277, "c": 6.571, "beta": 105.23}, "sites": [["Y", "4i", 0.1936, 0, 0.8055], ["Y", "4i", 0.4023, 0, 0.6081], ["Mg", "2a", 0, 0, 0], ["Mg", "4i", 0.2003, 0, 0.3015], ["Mg", "4i", 0.4009, 0, 0.0867], ["In", "2c", 0, 0, 0.5]], "relaxed_in": "r²SCAN", "starting_structure": "a calculated one from the Alexandria database"}, "ground_state": {"method": "r²SCAN", "program": "dft", "energy_above_hull_meV_per_atom": 23}, "notes_on_the_results": {"notes": ["By their coarse meshes of k-points, the list's energies can be several meV off.", "The magnetic order is undecided, since the lowest states are too close to rank with confidence. The values are for one of them. DFT often gives a metal weak moments that the real one lacks, so this one's may not be real.", "This is the lowest state found from seven collinear starts. The list's distances and energies, per magnetic atom, are from rougher runs with fewer k-points, on the structure relaxed from parallel spins. With the two compared states relaxed and with the full k-points, the best other state lies 0.8 meV per magnetic atom higher. The atoms that count as magnetic here are half of the Y."]}}